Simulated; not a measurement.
{"formula": "RuRhPt2", "space_group": "I-4m2", "property": "Mössbauer parameters", "of": {"nucleus": "99Ru"}, "method": {"name": "r²SCAN", "program": "dft", "known_error": "In our tests its isomer shifts missed 11 measured ones by 0.06 mm/s on average, of a range of 1.9."}, "notes": ["The parameters are for atoms at rest. Velocities are for the γ ray of 89.4 keV. The coupling is eQVzz, for the excited level's tabulated quadrupole moment Q of +231 mb (Stone, IAEA, INDC(NDS)-0833, 2021).", "The isomer shift is against Ru metal, from the density at the nucleus by a straight line that is fitted to the measured shifts of 11 sites. Four of those are complex ions, which we calculated in salts of our own choice. We haven't compared this nucleus's calculated couplings with measured ones.", "Spin–orbit coupling is left out, which can move the gradients at and beside Pt. In our tests it moved some heavy elements' by next to nothing, and Bi's in Bi₂Se₃ by over half."], "structure": {"cell": {"a": 3.851, "c": 7.771}, "sites": [["Ru", "2a", 0, 0, 0], ["Rh", "2c", 0, 0.5, 0.25], ["Pt", "2b", 0, 0, 0.5], ["Pt", "2d", 0, 0.5, 0.75]], "relaxed_in": "r²SCAN", "starting_structure": "a calculated one from the Alexandria database"}, "values": {"sites": {"Ru": {"isomer_shift_mm_per_s": -0.3, "quadrupole_coupling_mm_per_s": 0.06, "Vzz_1e21_V_per_m2": 0.84, "asymmetry": 0, "Vzz_axis": "along c"}}}, "ground_state": {"method": "r²SCAN", "program": "dft", "energy_above_hull_meV_per_atom": 26, "magnetic_order": "none"}, "notes_on_the_results": {"notes": ["By Löwdin's projections, Ru's d orbitals hold 7.21 electrons, and dxy + dx²−y² − (dxz + dyz)/2 − dz² is +0.03, with z along the axis of Vzz. These counts move charge from anions to cations, so they compare only between sites with like neighbours, and to about 0.03 electron. A positive imbalance makes Vzz more positive, but uneven p orbitals, which aren't counted, often outweigh it."]}, "run_times": {"this_property": ["r²SCAN single point with electric field gradients (4 atoms, 18,000 k-points): 33 s on 16 vCPUs (Intel Xeon).", "r²SCAN single point with electric field gradients (4 atoms, 6,615 k-points): 74 s on 4 vCPUs (Intel Xeon).", "r²SCAN single point (4 atoms, 3,456 k-points): 56 s on 4 vCPUs (Intel Xeon).", "Together these used 17 vCPU-minutes."]}}